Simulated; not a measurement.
{"formula": "WMo2Te2Se2S2", "space_group": "P3m1", "property": "relaxed structure and formation energy", "method": {"name": "r²SCAN+rVV10", "program": "our DFT code", "known_error": "On layered crystals in our tests, it missed measured formation enthalpies by 0.08 eV per atom and volumes by 1.9% on average. Its competing phases and elements may have used any of our builds. Put on one zero, their energies agreed within 0.13 meV per atom in nine of ten, but about one magnetic run in fifty ended in another state."}, "notes": ["A learned potential took the relaxation's first steps, and DFT finished it. No distortion of lower symmetry was looked for, except any that an order of spins or orbitals brings, so the crystal may be unstable against one.", "The hull is built from a list of measured and predicted phases of these elements, in the same method. Most of those were relaxed by a learned potential and then loosely by DFT, which in a few left the potential's cell as it was.", "In our tests the cohesive energies of 22 transition metals missed by 0.4 eV per atom on average, and a compound carries its elements' errors in proportion.", "A label such as Mo1 counts that element's sites, in the structure's order."], "caution": "Some of these results are doubtful; see the notes after them.", "values": {"formation_energy_eV_per_atom": -0.589, "energy_above_hull_meV_per_atom": 70, "cohesive_energy_eV_per_atom": 4.7, "band_gap_eV": 0.0, "states_at_fermi_level_per_eV_per_atom": 0.05, "unenhanced_sommerfeld_coefficient_mJ_per_K2_per_mol_of_atoms": 0.11, "density_g_per_cm3": 7.19, "volume_Å3_per_atom": 21.89, "magnetic_order": "none", "formation_energy_with_spin_orbit_eV_per_atom": -0.577, "band_gap_with_spin_orbit_eV": 0.0, "states_at_fermi_level_with_spin_orbit_per_eV_per_atom": 0.05, "dimensions_of_bonding": 2, "is_polar": true, "nearest_neighbours_Å": {"W–S": 2.44, "Mo–Se": 2.53, "Mo–Te": 2.69}, "neighbours": {"W": "6 S at 2.44 Å and 6 W at 3.32 Å [WS₆ trigonal prism]", "Mo1": "6 Te at 2.69 Å and 6 Mo at 3.32 Å [MoTe₆ trigonal prism]", "Mo2": "6 Se at 2.53 Å and 6 Mo at 3.32 Å [MoSe₆ trigonal prism]", "Te1 and Te2": "3 Mo at 2.69 Å", "Se1 and Se2": "3 Mo at 2.53 Å", "S1 and S2": "3 W at 2.44 Å"}, "lowest_mixture_of_other_formulas": [{"formula": "MoTe2", "space_group": "P6_3/mmc", "share_of_atoms": 0.333, "formation_energy_eV_per_atom": -0.306, "structure_is_from": "the Materials Project"}, {"formula": "WS2", "space_group": "P6_3/mmc", "share_of_atoms": 0.333, "formation_energy_eV_per_atom": -0.916, "structure_is_from": "the Materials Project"}, {"formula": "MoSe2", "space_group": "R3m", "share_of_atoms": 0.333, "formation_energy_eV_per_atom": -0.754, "structure_is_from": "the Materials Project"}], "energy_above_that_mixture_meV_per_atom": 70}, "structure": {"cell": {"a": 3.324, "c": 20.587}, "sites": [["W", "1a", 0, 0, 0], ["Mo", "1a", 0, 0, 0.3564], ["Mo", "1b", "1/3", "2/3", 0.6925], ["Te", "1b", "1/3", "2/3", 0.265], ["Te", "1b", "1/3", "2/3", 0.4478], ["Se", "1a", 0, 0, 0.6122], ["Se", "1a", 0, 0, 0.7726], ["S", "1b", "1/3", "2/3", 0.0735], ["S", "1b", "1/3", "2/3", 0.9265]], "relaxed_in": "r²SCAN+rVV10", "before_relaxation": {"source": "a calculated one from the Alexandria database", "space_group": "P3m1", "cell": {"a": 3.345, "c": 22.592}, "sites": [["W", "1a", 0, 0, 0], ["Mo", "1a", 0, 0, 0.3492], ["Mo", "1b", "1/3", "2/3", 0.6862], ["Te", "1b", "1/3", "2/3", 0.2652], ["Te", "1b", "1/3", "2/3", 0.4332], ["Se", "1a", 0, 0, 0.6125], ["Se", "1a", 0, 0, 0.76], ["S", "1b", "1/3", "2/3", 0.0673], ["S", "1b", "1/3", "2/3", 0.9327]]}}, "notes_on_the_results": {"notes": ["The values with spin–orbit coupling rest on a further run, with no atom moved. All the others leave it out. In our tests on six compounds, our DFT code and VASP differed by 0.01 eV per atom on average in the coupling's effect on the formation energy. The coupling's change in the states at the Fermi level is only rough, above all near a band's edge, since its tetrahedra aren't corrected for the bands' curvature. The states vary steeply with energy near the Fermi level, so their average can be far from the density at that level itself.", "The states at the Fermi level are averaged over about 0.1 eV. Its bands overlap so little that this average may be what gives it most of them, so they and the Sommerfeld coefficient are only rough.", "Through its 6 S, W shares edges with 6 W. Through its 6 Te, Mo1 shares edges with 6 Mo. Through its 6 Se, Mo2 shares edges with 6 Mo.", "The strongest bonds, judged by their lengths, form layers, and the shortest contact between those is Se–S at 3.70 Å.", "The formation energy is relative to bcc W, bcc Mo, trigonal Te, trigonal Se and orthorhombic S₈.", "Another structure of this formula, one from the Materials Project in space group P3m1 too but with its atoms arranged differently, lies 17 meV per atom above the crystal.", "No lower state came from starting with parallel spins.", "Any gap is under 0.05 eV, as the valence and conduction bands touch or nearly do. They are at most 0.01 eV apart.", "With spin–orbit coupling it has no gap, as the valence and conduction bands touch.", "Its bands, in r²SCAN+rVV10, touch or overlap only slightly, and that functional can close a real gap.", "The ground state's energy and bands, with and without spin–orbit coupling, are from runs with 0.005 eV of smearing, since a wider one can hold a slight gap open. Its structure was relaxed with 0.05 eV."]}, "run_times": {"relaxation_and_ground_state": ["The learned potential PET-MAD, first guess at the structure, which DFT may not use (9 atoms): 12 s on 4 vCPUs (Intel Xeon).", "Our DFT code, r²SCAN+rVV10 single point, 7 runs (9 atoms): from 11 s (225 k-points, light settings) to 2.2 min (450 k-points) on 4 vCPUs, summing to 4.1 min.", "Our DFT code, r²SCAN+rVV10 relaxation, 3 runs (9 atoms): from 14 s (144 k-points, 7 steps) to 19 s (242 k-points, 5 steps) on 16 vCPUs (AMD EPYC), summing to 51 s.", "Our DFT code, r²SCAN+rVV10 single point with band energies (9 atoms, 288 k-points, bands at 174 k-points): 17 s on 16 vCPUs (AMD EPYC).", "Our DFT code, r²SCAN+rVV10 single point with band energies, 5 runs (9 atoms, 288 k-points): from 25 s (bands at 31 k-points) to 2.5 min (bands at 482 k-points) on 4 vCPUs, summing to 6.6 min.", "Our DFT code, r²SCAN+rVV10+SOC single point with band energies (9 atoms, 200 k-points, bands at 11 k-points): 28 s on 16 vCPUs (AMD EPYC).", "Our DFT code, r²SCAN+rVV10+SOC single point with band energies (9 atoms, 144 k-points, bands at 12 k-points): 78 s on 4 vCPUs (Intel Xeon).", "Our DFT code, r²SCAN+rVV10+SOC single point with density of states (9 atoms, 144 k-points, 1,152-point k-mesh for the density of states): 1.8 min on 16 vCPUs (AMD EPYC).", "Our DFT code, r²SCAN+rVV10+SOC single point with density of states (9 atoms, 144 k-points, 1,152-point k-mesh for the density of states): 10 min on 4 vCPUs (Intel Xeon).", "Our DFT code, r²SCAN+rVV10 single point with density of states (9 atoms, 144 k-points, 1,152-point k-mesh for the density of states): 90 s on 4 vCPUs (Intel Xeon).", "Together these used 2.5 vCPU-hours."]}}